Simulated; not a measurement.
{"compound": "Mo(C12H21N2)2(NtBu)O", "formula": "C28H51MoN5O", "g_per_mol": 569.7, "ligands_with_charges_guessed_from_their_bond_lengths": {"C12H21N2": "Cc1c(C(C)(C)C)n[n-]c1C(C)(C)C, bound by 2 N", "NtBu": "CC(C)(C)[N-2], bound by 1 N", "O": "[O-2], bound by 1 O"}, "crystal": "The start is a measured structure (at 100 K, T. Arumuganathan et al., 2012, doi:10.1021/ic201308g; COD 4327735). As it's used here, it's in P-1 and is made of molecules, with 4 C28H51MoN5O in a primitive cell.", "method": "Plane-wave PAW DFT in VASP 6.6.1, at 520 eV, without spin–orbit coupling. rev-vdW-DF2 relaxed the crystal, with its cell and in its starting symmetry unless a mode at Γ proved clearly unstable, and the free molecule. r²SCAN-D4, r²SCAN+rVV10 and, in all but the dearest crystals, PBE0-D4 are single points on those structures. The compound is taken to stay this crystal and to evaporate whole: melting, other crystal forms, the loss of a ligand and decomposition weren't calculated, so a value doesn't show that it can be sublimed. Each molecule is in a cube that keeps it over 9 Å from its images, with a dipole correction. The crystal's k-mesh is 2×1×1 for its energies, in a primitive cell of 11.7×15.3×17.8 Å, and repeats over at least 10.5 Å for its relaxation. PBE0's exact exchange is cut off at 7 Å in both phases. No larger or smaller molecule was tried in the vapour. Its vibrations weren't calculated, so it has no vapour pressure, and the crystal's stability is untested.", "known_errors": ["In a check against measurements, rev-vdW-DF2 met our marks for enthalpies and temperatures, but missed our mark for changes between like compounds. They're mostly halides, carbonyls, cyclopentadienyls and β-diketonates, with no amide or alkoxide. Some vibrations, single points and gases' shapes were redone after its first scores.", "On 69 measured crystals the enthalpy's mean error was 13% in rev-vdW-DF2, 13% in r²SCAN-D4, 19% in r²SCAN+rVV10 and 11% in PBE0-D4, with biases of +8%, +3%, +17% and +3%. Part of that is the measurements', as two of one compound differ by 13% on average, in the 39 that have several. In rev-vdW-DF2 the change between 92 like pairs was off by 14 kJ/mol (81% of its mean size), with the right sign in 40 of the 53 changes of 10 kJ/mol or more.", "On 29, the kelvins at which a measured pressure is reached were off by 8%, 12%, 8% and 12%, in that order of methods, and the pressures by a mean 1.0, 1.6, 1.0 and 1.7 powers of ten. For the 16 metal-organics, hypothetical packings included, log10 of the calculated pressure over the measured one averaged +1.2, +1.9, +0.1 and +2.4, and 9 M(acac)3's entropies of sublimation were 12 to 20% too high, which r²SCAN+rVV10's high enthalpies offset.", "Hypothetical packings were off by 24% in 25 enthalpies and 15% in 6 temperatures, in rev-vdW-DF2. The worst temperature, ZrBr4's, was off by -44%.", "A second DFT program, our DFT code, repeated 44 early crystals' static energies on the same structures. It differed by a mean 1.5% in r²SCAN+rVV10, but was always lower in rev-vdW-DF2: by 4 to 7% for compounds with carbon, and by up to 18% for halides.", "In small crystals, 680 eV (six tested) or finer grids (five) moved the static energies by 0.6% at most. Another 3 Å on the least vacuum and the mesh's least repeat (eleven) moved them by up to 0.3%, or 2% in SbI3. A larger cell for the vibrations moved six crystals' entropies by up to 1.6%, and their lowest optical modes by up to 7%, but in 39 whose first cell had forces of over 0.04 eV/Å it moved the entropy by up to 6%, and in 17 of those a low mode by 10 to 58%. ", "For a random 30 early molecules of over 35 atoms, a longer search of the gas's shapes, from another seed, gained at most 0.6 kJ/mol (0.3% of the static energy). "], "spin": {"net_unpaired_electrons": "0", "about": "No other spin of the crystal's own molecule was calculated."}, "sublimation": [{"change": "Mo(C12H21N2)2(NtBu)O, crystal → Mo(C12H21N2)2(NtBu)O, gas", "static_energy_kJ_per_mol": {"rev-vdW-DF2": 165.2, "r²SCAN-D4": 145.0, "r²SCAN+rVV10": 170.8, "PBE0-D4": 136.1, "range": "34.7 kJ/mol, 22% of their mean size"}, "enthalpy_at_298_K_kJ_per_mol_guessed_as_2RT_less": {"rev-vdW-DF2": 160.2, "r²SCAN-D4": 140.1, "r²SCAN+rVV10": 165.9, "PBE0-D4": 131.1, "range": "34.8 kJ/mol, 23% of their mean size"}}], "parts_of_the_first_static_energy_kJ_per_mol": {"parting_the_rigid_molecules_in_rev-vdW-DF2": 174.2, "their_relaxing_in_the_gas_in_rev-vdW-DF2": -9.0, "the_D4_term_of_r²SCAN-D4": 104.3, "the_D4_term_of_PBE0-D4": 160.2}, "in_rev-vdW-DF2": {"mean_bonds_Å": {"measured": {"Mo–O": 1.702, "Mo–N": 2.069}, "relaxed_crystal": {"Mo–O": 1.721, "Mo–N": 2.077}, "gas": {"Mo–O": 1.714, "Mo–N": 2.076}}, "crystal": {"density_g_per_cm3": 1.253, "short_contacts_between_molecules_Å": {"C···H": 2.71, "O···H": 2.44, "C···C": 3.31}, "space_group": "P-1", "hall_symbol": "-P 1", "cell_Å_and_degrees": [11.699, 15.258, 17.77, 104.066, 90.621, 100.521], "fractional_sites": "Mo 0.4891 0.6302 0.8154; Mo 0.9275 0.3710 0.6852; O 0.3881 0.5839 0.8716; O 0.8462 0.4164 0.6282; N 0.5186 0.5341 0.7480; N 0.4141 0.7031 0.7519; N 0.4022 0.7571 0.8241; N 0.6360 0.6782 0.8917; N 0.6549 0.7292 0.8384; N 0.0052 0.4676 0.7518; N 0.8195 0.3000 0.7498; N 0.7824 0.2447 0.6776; N 0.0496 0.3230 0.6094; N 0.0425 0.2703 0.6617; C 0.3439 0.8231 0.7340; C 0.7831 0.7945 0.9398; C 0.3805 0.7417 0.6957; C 0.3598 0.8296 0.8152; C 0.7117 0.7156 0.9543; C 0.7426 0.8007 0.8659; C 0.2984 0.8903 0.6981; C 0.8834 0.8570 0.9909; C 0.5505 0.4165 0.6337; C 0.3647 0.3986 0.7053; C 0.5559 0.3922 0.7688; C 0.4376 0.6112 0.5974; C 0.2687 0.6762 0.5658; C 0.4730 0.7698 0.5762; C 0.3856 0.8821 0.9594; C 0.1964 0.8807 0.8907; C 0.3736 0.9979 0.8831; C 0.6198 0.5828 0.0062; C 0.6738 0.7398 0.0953; C 0.8298 0.6524 0.0395; C 0.7143 0.8382 0.7388; C 0.7499 0.9640 0.8607; C 0.9118 0.8831 0.8079; C 0.4970 0.4358 0.7131; C 0.3892 0.7003 0.6097; C 0.3298 0.8976 0.8862; C 0.7093 0.6732 0.0232; C 0.7801 0.8707 0.8190; C 0.6817 0.1862 0.7669; C 0.1391 0.2065 0.5614; C 0.7612 0.2656 0.8056; C 0.6998 0.1756 0.6861; C 0.1069 0.2863 0.5474; C 0.0941 0.1982 0.6337; C 0.5907 0.1289 0.8026; C 0.2115 0.1461 0.5118; C 0.0972 0.5843 0.8663; C 0.1133 0.6081 0.7310; C 0.9204 0.6049 0.7936; C 0.8785 0.3977 0.9049; C 0.6814 0.3267 0.9356; C 0.8455 0.2380 0.9243; C 0.7028 0.1213 0.5423; C 0.5129 0.1120 0.6077; C 0.6497 0.0064 0.6211; C 0.0780 0.4189 0.4950; C 0.0593 0.2625 0.4055; C 0.2562 0.3518 0.4653; C 0.0377 0.1518 0.7557; C 0.0271 0.0318 0.6306; C 0.2223 0.1173 0.6953; C 0.0334 0.5659 0.7865; C 0.7904 0.3069 0.8917; C 0.6417 0.1040 0.6150; C 0.1254 0.3293 0.4790; C 0.0958 0.1254 0.6783; H 0.3621 0.9552 0.7056; H 0.2183 0.9084 0.7246; H 0.2772 0.8628 0.6355; H 0.8955 0.9275 0.9833; H 0.9664 0.8330 0.9782; H 0.8703 0.8615 0.0528; H 0.5076 0.4459 0.5929; H 0.5391 0.3415 0.6094; H 0.6445 0.4453 0.6390; H 0.3265 0.4133 0.7624; H 0.3469 0.3236 0.6802; H 0.3207 0.4302 0.6665; H 0.6500 0.4208 0.7767; H 0.5443 0.3172 0.7447; H 0.5173 0.4057 0.8257; H 0.5245 0.6228 0.6265; H 0.4438 0.5825 0.5347; H 0.3795 0.5595 0.6202; H 0.2092 0.6255 0.5886; H 0.2762 0.6459 0.5035; H 0.2277 0.7365 0.5705; H 0.4417 0.8347 0.5821; H 0.4819 0.7403 0.5139; H 0.5598 0.7859 0.6063; H 0.3544 0.8117 0.9652; H 0.4812 0.8926 0.9574; H 0.3639 0.9313 0.0112; H 0.1534 0.8905 0.8388; H 0.1716 0.9292 0.9420; H 0.1625 0.8100 0.8955; H 0.4686 0.0116 0.8786; H 0.3532 0.0452 0.9367; H 0.3330 0.0149 0.8337; H 0.6210 0.5507 0.0554; H 0.5312 0.5940 0.9964; H 0.6404 0.5336 0.9539; H 0.7364 0.8055 0.1124; H 0.6688 0.7079 0.1450; H 0.5876 0.7550 0.0841; H 0.8268 0.6202 0.0890; H 0.8979 0.7148 0.0538; H 0.8557 0.6040 0.9887; H 0.7295 0.7701 0.7073; H 0.7444 0.8879 0.7040; H 0.6198 0.8335 0.7441; H 0.6555 0.9563 0.8684; H 0.7958 0.9921 0.9184; H 0.7748 0.0147 0.8260; H 0.9630 0.9099 0.8637; H 0.9367 0.9325 0.7720; H 0.9361 0.8174 0.7782; H 0.5078 0.1543 0.8055; H 0.6174 0.1297 0.8622; H 0.5715 0.0565 0.7695; H 0.3054 0.1709 0.5279; H 0.1992 0.1440 0.4499; H 0.1901 0.0747 0.5171; H 0.1752 0.5529 0.8617; H 0.0394 0.5570 0.9071; H 0.1258 0.6591 0.8902; H 0.0673 0.5950 0.6738; H 0.1925 0.5782 0.7237; H 0.1400 0.6831 0.7548; H 0.8614 0.5744 0.8323; H 0.8742 0.5906 0.7363; H 0.9409 0.6800 0.8184; H 0.8424 0.4482 0.8816; H 0.9601 0.3881 0.8767; H 0.8987 0.4268 0.9677; H 0.6150 0.2642 0.9309; H 0.6413 0.3757 0.9130; H 0.7050 0.3574 0.9979; H 0.9223 0.2220 0.8923; H 0.7840 0.1730 0.9197; H 0.8733 0.2679 0.9861; H 0.7951 0.1150 0.5456; H 0.7005 0.1908 0.5358; H 0.6594 0.0706 0.4900; H 0.5052 0.1810 0.6017; H 0.4668 0.1001 0.6591; H 0.4683 0.0607 0.5562; H 0.7410 0.0013 0.6317; H 0.5993 0.9858 0.6679; H 0.6155 0.9558 0.5664; H 0.1212 0.4682 0.5480; H 0.0946 0.4513 0.4461; H 0.9838 0.4065 0.5029; H 0.0909 0.1972 0.3893; H 0.0703 0.2946 0.3560; H 0.9654 0.2466 0.4145; H 0.2958 0.2902 0.4521; H 0.3040 0.4006 0.5170; H 0.2685 0.3843 0.4161; H 0.0825 0.2191 0.7915; H 0.0411 0.0995 0.7886; H 0.9458 0.1557 0.7460; H 0.0640 0.0081 0.5741; H 0.9358 0.0365 0.6194; H 0.0277 0.9786 0.6629; H 0.2742 0.1846 0.7262; H 0.2648 0.0915 0.6417; H 0.2237 0.0691 0.7324"}, "gas": {"Mo(C12H21N2)2(NtBu)O": {"search": "The learned potential OrbMol-v2 relaxed 64 shaken starts, with any groups turned, and no other isomer tried. DFT relaxed the shape that it has in the crystal's start, and the potential's lowest. The second ended lower, by 1.5 kJ/mol.", "ligand_atoms_at_bonding_distance": "Mo has 5 N and 1 O", "dipole_D": 2.63, "structure_Å": "Mo 0.241 -1.100 -0.612; O -0.802 -2.140 -1.489; N 1.792 -1.904 -0.619; N 0.391 0.663 -1.651; N -0.871 0.828 -1.144; N -0.438 -1.335 1.336; N 0.293 -0.187 1.410; C -0.233 2.746 -2.124; C -1.092 -0.257 3.170; C 0.814 1.814 -2.243; C -1.266 2.075 -1.403; C -1.304 -1.405 2.375; C -0.093 0.498 2.497; C -0.264 4.156 -2.636; C -1.783 0.104 4.453; C 2.420 -3.579 -2.263; C 2.508 -4.027 0.221; C 4.165 -2.438 -0.825; C 3.020 0.682 -2.610; C 2.031 2.093 -4.412; C 2.930 3.150 -2.293; C -3.565 2.611 -2.207; C -2.577 3.912 -0.285; C -3.236 1.517 0.023; C -2.172 -3.502 1.313; C -3.707 -2.039 2.632; C -1.900 -3.384 3.790; C 1.327 2.347 1.605; C -0.467 2.868 3.265; C 1.583 1.590 3.982; C 2.726 -2.973 -0.883; C 2.182 1.938 -2.884; C -2.646 2.533 -0.970; C -2.262 -2.569 2.531; C 0.574 1.816 2.838; H 0.000 4.886 -1.851; H -1.264 4.426 -3.005; H 0.437 4.305 -3.467; H -2.238 -0.773 4.929; H -2.587 0.843 4.295; H -1.081 0.538 5.180; H 1.372 -3.911 -2.313; H 3.077 -4.441 -2.455; H 2.585 -2.833 -3.055; H 2.668 -3.582 1.214; H 3.216 -4.860 0.088; H 1.482 -4.422 0.175; H 4.362 -1.972 0.152; H 4.334 -1.687 -1.609; H 4.882 -3.261 -0.974; H 3.158 0.518 -1.530; H 4.013 0.796 -3.074; H 2.546 -0.218 -3.029; H 3.025 2.172 -4.883; H 1.455 2.988 -4.686; H 1.517 1.217 -4.837; H 3.043 3.039 -1.203; H 2.409 4.098 -2.486; H 3.937 3.221 -2.737; H -3.184 3.322 -2.955; H -3.648 1.623 -2.687; H -4.575 2.938 -1.911; H -3.569 4.178 0.113; H -2.271 4.707 -0.978; H -1.864 3.900 0.554; H -3.331 0.521 -0.434; H -4.237 1.852 0.342; H -2.600 1.414 0.918; H -2.873 -4.341 1.445; H -2.425 -2.982 0.377; H -1.159 -3.917 1.200; H -3.852 -1.388 3.506; H -4.411 -2.883 2.717; H -3.970 -1.463 1.730; H -2.589 -4.238 3.894; H -1.964 -2.786 4.710; H -0.874 -3.776 3.711; H 1.819 3.300 1.855; H 0.640 2.521 0.761; H 2.096 1.635 1.270; H -1.251 2.980 2.500; H -0.954 2.611 4.215; H 0.025 3.845 3.396; H 1.090 1.201 4.887; H 2.081 2.537 4.246; H 2.355 0.866 3.678"}}}, "run_times": ["r²SCAN single point on a molecule, to choose its spin, in VASP (86 atoms): 82 s on 32 vCPUs (Intel Xeon).", "rev-vdW-DF2 relaxation of a crystal and its cell in VASP (344 atoms): 4,742 s on 32 vCPUs (AMD EPYC).", "single points on a crystal, up to r²SCAN+rVV10, in VASP (344 atoms): 1,681 s on 32 vCPUs (AMD EPYC).", "single points on a crystal, up to PBE0, in VASP (344 atoms): 7,458 s on 32 vCPUs (AMD EPYC).", "rev-vdW-DF2 single point on a molecule in its crystal's shape, in VASP, 2 runs (86 atoms): 176 to 304 s each on 32 vCPUs (AMD EPYC).", "a search of a molecule's shapes, with the learned potential OrbMol-v2 (86 atoms): 709 s on 8 vCPUs (AMD EPYC).", "rev-vdW-DF2 relaxation of a molecule in VASP, 2 runs (86 atoms): 1,867 to 2,449 s each on 32 vCPUs (AMD EPYC).", "single points on a molecule, up to r²SCAN+rVV10, in VASP (86 atoms): 710 s on 32 vCPUs (AMD EPYC).", "single points on a molecule, up to PBE0, in VASP (86 atoms): 1,375 s on 32 vCPUs (AMD EPYC)."]}